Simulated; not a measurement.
{"property": "capture of carriers at a defect's level", "host": "α-Al₂O₃", "formula": "Al2O3", "space_group": "R-3c", "defect": "Ni on a site of Al", "symbol": "Ni_Al", "level": "(-1/-2)", "series": ["Capture at the levels of Ni_Al in α-Al₂O₃", "Capture at the (-1/-2) level of Ni_Al in α-Al₂O₃, alone and with a neighbouring defect", "Capture at the (-1/-2) level of defects on a site of Al in α-Al₂O₃", "Capture at the (-1/-2) level of Ni on a cation's site, in several hosts"], "method": "Every value is calculated by DFT, and not measured, in our plane-wave PAW DFT code. Each is under its method's name: the screened hybrid HSE06; DD-r²SCAN, which is r²SCAN with a share of 1/ε∞ = 0.322 of unscreened exact exchange; the middle-range hybrid HISS; or plain r²SCAN, whose gap is too narrow. The cell has 190 sites, on r²SCAN's lattice, with one mean-value k-point and smooth cutoffs centred on 510 eV (HSE06 and HISS) and 540 eV (DD-r²SCAN and r²SCAN). Each charge's start came from a search of many sites, shapes and spins in r²SCAN and HSE06. HSE06 relaxed those starts. To find two states that a downhill path joins, one charge's structure is then given the other charge and relaxed. Each method relaxed both states at those spins, and followed each along the line through the minima, with closed shells kept unpolarised. Lower electronic states were searched for at both minima's structures, and not at the other points. The points take a looser SCF tolerance than the default, which moved a test's energy by under 0.2 meV. Where the carrier leaves its orbital on the defect, the difference of the two curves is extended as a straight line. Levels have Kumagai and Oba's correction (Phys. Rev. B 89, 195205), and count from that method's own band edges. The ions beyond the cell are added, as a second vibration that a point charge displaces, to the relaxation energies, Huang–Rhys factors, light, barriers and cross-sections. Cross-sections follow Alkauskas, Yan and Van de Walle (Phys. Rev. B 90, 075202), on each method's anharmonic curves. All take HSE06's electron–phonon coupling with the bands within 26 meV of the edge, uncorrected for the cell's charge, and a point charge's Sommerfeld factor at HSE06's harmonic mean mass. That analysis is by our own code. There is no spin–orbit coupling, dispersion term, vibrational entropy or narrowing of the gap by vibrations.", "lab_check": {"result": "This kind missed most of the marks that were set before it was compared with measurements. Only its levels passed. The figures are HSE06's, mostly for Si, Ge and GaN, and no gate oxide or silicon nitride was checked.", "levels": "Passed in HSE06 and DD-r²SCAN, and missed in the other two. 55 of 57 were found, and missed by 0.13 eV on average (10% of the gap), and by up to 0.67. DD-r²SCAN's missed by 0.13, HISS's by 0.18 and r²SCAN's by 0.28. Differences within a host missed by 0.14 eV, which is 90% of their mean size, though those over 0.2 eV had the right sign in 93% of pairs. The only three in oxides (Ga₂O₃ and ZnO) were all about 0.4 eV too shallow (34 to 71% of their depth). HSE06's gaps of GaN and AlN are 8% too narrow, and the other hybrids' 5 to 16% too wide. Oxides' gaps may be further off.", "relaxation_energies": "Missed. 20 were too large by 0.17 eV on average (53% of the measured mean), as an offset and not a factor, and the other hybrids' were larger still. In GaN about 0.07 eV of that comes from how the measured ones are defined. Changes within a host were good to 28%, and those over 0.1 eV had the right sign in 96% of pairs. Ten phonon energies were 37% too low, largely as they leave out the ions beyond the cell.", "light": "Missed. All 16 energies were too low, by 0.45 eV on average (17%; DD-r²SCAN's missed by 12% and HISS's by 11%) and by up to 1.3 in ZnO, though changes over 0.2 eV within a host all had the right sign. Ten widths in GaN were within 11% on average, but their order was unreliable.", "cross_sections": "Missed badly. 30 of 44 got a value. The 16 that release under three times their relaxation energy were off by a median factor of 10, and by up to 10⁵. The other 14 were off by a median factor of about 6,000, and by up to 10¹⁰ or more, nearly all too low, as were all 7 at attractive centres.", "barriers": "Missed. The cross-sections' own had a value for only 11, which missed by 0.02 eV on average, or as much as their size. Of the 16 classical barriers on the curves, 8 were under 0.1 eV, and the rest were 0.12 to 2.3 eV. So a high barrier or a small cross-section here doesn't show that the real capture is slow."}, "known_error": "A random sample, of 69 levels of 25 defects, was repeated in HSE06 in a cell about twice as large, at one k-point. In gaps over 2 eV the levels moved by 0.3% of the gap on average, the relaxation energies by 1.5% of their mean and the barriers by 5% of theirs. In narrower gaps those were 1.3%, 7% and 27%, the last mostly in a few cases. Cross-sections typically moved under twofold, but at worst by over 10⁵ (in Ge). By the later, fuller set of those repeats, about one in nine distances between the minima, and one in seven Huang–Rhys factors, moved by 10% or more. Searching 26 crossings in all coordinates changed their barriers by about 20% of their mean, and lowered 5 by over 0.1 eV. In a small cell, VASP's HSE06 repeated 172 sums of the two relaxation energies to 0.3% of their mean in the wider gaps, and to 0.5% in the narrower. In one more it ended in another electronic state, and was 55% higher. A barrier that rests on an extended curve is rough. Searching 47 defects again, with three times the random moves, found a state that was over 0.1 eV lower at 5 of their 154 stable charges (3%), all in oxides.", "definitions": "Q is the mass-weighted distance along the straight line from the higher charge's minimum (x = 0) to the lower's (x = 1). A charge's relaxation energy is its energy at the other's structure above its own minimum. Its phonon energy is from the cell's curvature along Q about that minimum, and its Huang–Rhys factor counts the phonons in its relaxation. A barrier on the curves is the least classical energy at which the two states meet, with the carrier at its band's edge. Tunnelling or a crossing off the line can make a real activation energy far lower, and a repulsive centre's field adds to it. Marcus's is (released − λ)²/4λ, for the mean relaxation energy λ, where the two are within twofold. A capture is inverted if it releases more than the final charge's relaxation energy. Light's energies are vertical ones, between the level and that band's edge. They're given where they lie in the gap and both charges keep the carrier on the defect, and don't show that it glows. A width is at half height, for a Gaussian. It takes one vibration along the line for all those in the cell, and so is narrower than they would give wherever soft and stiff ones both take part. A cross-section is for direct capture by many phonons alone, into one final structure, and is the coefficient over √(3kT/m), with the density-of-states mass. It leaves out capture through excited or hydrogen-like states, other vibrations, Auger capture and light, so a real one can be far larger. The carrier is taken to be in its band, though many oxides trap holes by themselves. A host's atom between the sites, with an empty site beside it, has sometimes just swung aside by about 1 Å, with its bonds whole. A small v is a vacancy.", "notes_with_values_in_HSE06_unless_they_name_another_method": ["Some of these results are doubtful; see the notes after them."], "band_gap_eV": {"HSE06": 8.11, "DD-r²SCAN": 10.15, "HISS": 9.45, "r²SCAN": 7.15}, "level_above_valence_band_eV": {"HSE06": 7.07, "DD-r²SCAN": 8.63, "HISS": 7.63, "r²SCAN": 6.4}, "distance_between_the_minima_u½Å": {"HSE06": 2.44, "DD-r²SCAN": 2.38, "HISS": 2.51, "r²SCAN": 2.62}, "longest_move_of_an_atom_Å": {"HSE06": 0.26, "DD-r²SCAN": 0.25, "HISS": 0.27, "r²SCAN": 0.29}, "part_of_each_relaxation_energy_from_ions_beyond_the_cell_eV": 0.39, "states": [{"charge": -1, "net_spin_μB": 2, "structure_in_HSE06": "One Ni lies on a 6-fold site of Al, with 6 O at 1.97 to 2.07 Å.", "relaxation_energy_eV": {"HSE06": 1.54, "DD-r²SCAN": 1.59, "HISS": 1.62, "r²SCAN": 1.56}, "phonon_energy_meV": {"HSE06": 44, "DD-r²SCAN": 45, "HISS": 44, "r²SCAN": 42}, "Huang_Rhys_factor": {"HSE06": 30.0, "DD-r²SCAN": 30.0, "HISS": 31.0, "r²SCAN": 32.0}}, {"charge": -2, "net_spin_μB": 1, "structure_in_HSE06": "One Ni lies on a 6-fold site of Al, with 6 O at 1.97 to 2.37 Å.", "relaxation_is_a_rough_one_from_an_extended_curve_in": "r²SCAN", "relaxation_energy_eV": {"HSE06": 1.43, "DD-r²SCAN": 1.49, "HISS": 1.5, "r²SCAN": 1.32}, "phonon_energy_meV": {"HSE06": 37, "DD-r²SCAN": 39, "HISS": 37, "r²SCAN": 34}, "Huang_Rhys_factor": {"HSE06": 32.0, "DD-r²SCAN": 32.0, "HISS": 33.0, "r²SCAN": 31.0}}], "electron_capture": {"reaction": "Ni_Al(-1) + e⁻ → Ni_Al(-2)", "centre": "repulsive", "energy_released_eV": {"HSE06": 1.05, "DD-r²SCAN": 1.52, "HISS": 1.81, "r²SCAN": 0.75}, "barrier_rests_on_an_extended_curve_in": "HISS and r²SCAN", "barrier_on_the_curves_eV": {"HSE06": 0.03, "DD-r²SCAN": 0.0, "HISS": 0.02, "r²SCAN": 0.08}, "Marcus's_barrier_eV": {"HSE06": 0.03, "DD-r²SCAN": 0.0, "HISS": 0.01, "r²SCAN": 0.08}, "emitted_light_eV": {"HISS": 0.32}, "absorbed_light_that_frees_the_carrier_eV": {"HSE06": 2.59, "DD-r²SCAN": 3.1, "HISS": 3.43, "r²SCAN": 2.31}, "doubts_on_the_cross_section": "The coupling along the line is very weak, as it is where symmetry forbids it, so other vibrations, or a band just past the edge, may carry the capture. With the coupling at Ni_Al(-1) instead, HSE06 gives 4.6e-21 cm².", "direct_multiphonon_cross_section_at_300_K_cm²": {"HSE06": 1.8e-19, "DD-r²SCAN": 4e-19, "HISS": 3.1e-19, "r²SCAN": 5.1e-20}, "its_range_among_the_hybrids_in_decades": 0.3, "in_HSE06": {"coupling_eV_per_u½Å": 0.0025, "coupling_taken_at": "Ni_Al(-2)", "Sommerfeld_factor_at_300_K": 0.011, "coefficient_at_300_K_cm³_per_s": 3.4e-12, "cross_section_cm²": {"150 K": 4.7e-20, "450 K": 3.2e-19}, "its_activation_energy_near_300_K_eV": 0.04}}, "hole_capture": {"reaction": "Ni_Al(-2) + h⁺ → Ni_Al(-1)", "centre": "attractive", "energy_released_eV": {"HSE06": 7.07, "DD-r²SCAN": 8.63, "HISS": 7.63, "r²SCAN": 6.4}, "barrier_rests_on_an_extended_curve_in": "HISS and r²SCAN", "barrier_on_the_curves_eV": {"HSE06": "over 2.5", "DD-r²SCAN": "over 2.5", "HISS": "over 2.5", "r²SCAN": "over 2.5"}, "Marcus's_barrier_eV": {"HSE06": "over 2.5", "DD-r²SCAN": "over 2.5", "HISS": "over 2.5", "r²SCAN": "over 2.5"}, "emitted_light_eV": {"HSE06": 5.53, "DD-r²SCAN": 7.04, "HISS": 6.01, "r²SCAN": 4.84}, "its_width_at_0_K_eV": {"HSE06": 0.69, "DD-r²SCAN": 0.7, "HISS": 0.7, "r²SCAN": 0.68}, "absorbed_light_that_frees_the_carrier_eV": {"DD-r²SCAN": 10.12, "HISS": 9.13}, "doubts_on_the_cross_section": "In HSE06 the capture releases over three times its relaxation energy, where one vibration gives far too little, and other routes usually take over. The coupling is that of one of several orbitals of nearly the same energy, so the carrier's own may differ. An attractive centre often captures much faster through its hydrogen-like states.", "direct_multiphonon_cross_section_at_300_K_cm²": {"HSE06": "under 1e-24", "DD-r²SCAN": "under 1e-24", "HISS": "under 1e-24", "r²SCAN": "under 1e-24"}, "in_HSE06": {"coupling_eV_per_u½Å": 0.0038, "coupling_taken_at": "Ni_Al(-1)", "Sommerfeld_factor_at_300_K": 31.0}}, "agreement_between_methods": {"the_level_lies": {"in the gap's upper half": "HSE06, DD-r²SCAN, HISS and r²SCAN"}, "the_lower_barrier_on_the_curves_is": {"the electron's": "HSE06, DD-r²SCAN, HISS and r²SCAN"}, "the_electron's_capture_is": {"not inverted": "HSE06 and r²SCAN", "inverted": "DD-r²SCAN and HISS"}, "the_hole's_capture_is": {"inverted": "HSE06, DD-r²SCAN, HISS and r²SCAN"}, "range_of_λ_among_the_hybrids_as_percent_of_its_mean": 5}, "atoms_in_HSE06": {"orbital_that_takes_the_carrier": "By Löwdin's projections at x = 0.5 and one k-point, which can make like atoms differ, it has 85% on Ni1 (mostly d), and 0% on the half of the atoms that is furthest from the defect.", "bonds_and_near_distances_that_change_most_Å_from_-1_to_-2": ["O5–Ni1 2.073 → 2.367", "O6–Ni1 2.073 → 2.366", "O4–Ni1 2.073 → 2.244", "O7–Al3 2.010 → 2.104", "O8–Al2 2.010 → 2.079", "Al1–O6 1.936 → 1.868"], "columns": "atom | place at x = 0, in Å from the defect's middle | move to x = 1, in Å | moments at x = 0 and 1, in μB | Bader charges likewise", "nearest_atoms": ["Ni1 | 0.00 0.00 0.00 | 0.03 -0.03 -0.26 | 1.69 0.93 | 1.31 0.72", "O1 | -0.77 -1.60 -0.86 | -0.07 -0.12 0.00 | 0.04 0.01 | -1.64 -1.68", "O2 | 1.77 0.13 -0.86 | 0.13 0.02 0.00 | 0.04 0.01 | -1.64 -1.68", "O3 | -1.00 1.47 -0.86 | -0.03 0.05 -0.01 | 0.04 0.02 | -1.64 -1.67", "O4 | 0.74 -1.32 1.42 | 0.01 0.00 0.01 | 0.05 0.02 | -1.66 -1.69", "O5 | 0.77 1.30 1.42 | 0.03 0.05 0.09 | 0.05 0.00 | -1.66 -1.70", "O6 | -1.51 0.01 1.42 | -0.05 0.01 0.08 | 0.05 0.01 | -1.66 -1.70", "Al1 | 0.00 0.00 2.62 | -0.01 0.01 -0.10 | 0.00 0.00 | 2.59 2.59", "Al2 | -2.35 1.36 0.50 | 0.05 -0.04 0.01 | 0.00 0.00 | 2.59 2.59", "Al3 | 2.36 1.36 0.50 | -0.06 -0.01 0.02 | 0.00 0.00 | 2.59 2.59", "O7 | 3.87 1.40 -0.82 | 0.05 0.03 0.00 | 0.00 0.00 | -1.72 -1.72", "O8 | -3.15 2.66 -0.82 | -0.02 0.01 0.00 | 0.00 0.00 | -1.72 -1.72"]}, "curves_in_HSE06": {"columns": "x | Q in u½Å | the cell's energy in eV above its own minimum, of Ni_Al(-1) | of Ni_Al(-2). Brackets mark a point that the curve leaves out, as one charge's electrons are changing their state there or before it, and a dash one that wasn't obtained.", "points": ["-1.21 | -2.97 | 2.629 | –", "-0.92 | -2.26 | 1.427 | –", "-0.63 | -1.54 | 0.625 | –", "-0.33 | -0.81 | 0.161 | (1.824)", "0.00 | 0.00 | 0.000 | 1.034", "0.25 | 0.61 | 0.081 | 0.569", "0.50 | 1.22 | 0.311 | 0.248", "0.75 | 1.83 | 0.671 | 0.061", "1.00 | 2.44 | 1.147 | 0.000", "1.38 | 3.37 | 2.066 | 0.133", "1.81 | 4.41 | 3.361 | 0.592", "2.25 | 5.49 | 4.963 | 1.392", "2.72 | 6.65 | 6.930 | 2.591"]}, "host_crystal": {"primitive_cell_Å": ["-4.7596 0.0000 0.0000", "2.3798 -4.1219 0.0000", "-2.3798 1.3740 4.3321"], "supercell_matrix": [[-2, -3, -1], [0, 2, -1], [3, 0, -1]], "nearest_image_Å": 12.7, "means_over_directions_in_r²SCAN": {"optical_permittivity": 3.1, "static_permittivity": 10.1, "mean_longitudinal_optical_phonon_meV": 108}, "masses_of_one_band_and_valley_in_HSE06": {"electron": {"density_of_states": 0.38, "harmonic_mean": 0.38}, "hole": {"density_of_states": 2.1, "harmonic_mean": 0.9}}}, "notes_on_the_results": {"notes_with_values_in_HSE06_unless_they_name_another_method": ["In HISS the carrier changes its orbital on the defect between the minima. The curves keep to one orbital, so barriers beyond that change are less sure."]}, "run_times": ["HSE06 relaxation and search for lower electronic states in our DFT code, 3 runs (190 atoms): 19 to 35 s each on one H100.", "HSE06 in our DFT code: both charges' relaxations, the points of both curves, and the searches for lower electronic states (190 atoms): 229 s on one H100.", "HSE06 relaxation of the perfect supercell, and band edges in the primitive cell, in our DFT code (190 atoms): 22 s on one H200.", "HSE06 electron–phonon couplings with the band edges in our DFT code (190 atoms): 152 s on one H100.", "DD-r²SCAN in our DFT code: both charges' relaxations, the points of both curves, and the searches for lower electronic states (190 atoms): 338 s on one H100.", "DD-r²SCAN relaxation of the perfect supercell, and band edges in the primitive cell, in our DFT code (190 atoms): 14 s on one H200.", "HISS in our DFT code: both charges' relaxations, the points of both curves, and the searches for lower electronic states (190 atoms): 371 s on one H100.", "HISS relaxation of the perfect supercell, and band edges in the primitive cell, in our DFT code (190 atoms): 28 s on one H200.", "r²SCAN in our DFT code: both charges' relaxations, the points of both curves, and the searches for lower electronic states (190 atoms): 1,063 s on 32 vCPUs (AMD EPYC 9755).", "r²SCAN relaxation of the perfect supercell, and band edges in the primitive cell, in our DFT code (190 atoms): 12 s on 32 vCPUs (AMD EPYC)."]}